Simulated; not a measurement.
{"material": "amorphous GaTbO₃ on monolayer WSe₂", "family": "amorphous insulators on monolayer channels", "design": {"channel": "WSe2", "host": "Ga", "guest": "Tb", "share": 0.5, "nitrogen": 0}, "what": "one cell of amorphous GaTbO₃", "formula": "Ga22Tb22O66", "method": "Quenched from the melt with the learned potential PET-MAD, which also gave the vibrations, and relaxed with its cell in r²SCAN (our DFT code). The gap with vibrations is from one snapshot, so its difference from the gap at rest is noisy. A gap is at Γ. It passes over one filled level for every 20 anions, and up to as many empty ones that are spread over fewer than ten atoms. The optical permittivity is from r²SCAN in VASP.", "check_against_measurements": {"summary": "This method failed its check, against 20 barriers for holes by photoemission on MoS₂ and WS₂ of one or more layers. A change of insulator was 1.31 eV off (root mean square), where 0.5 was allowed and predicting no change gives 1.28. The values were 1.0 eV off, and the worst, one each of TiO₂ and ZnO, 2.5 eV. Three changes of channel on silica were 0.95 eV off, against 0.57. Six conduction edges by internal photoemission were from 0.4 eV too low to 1.4 eV too high. These figures are from before hydrogen was tethered to the anions in the melt. The channel's gap, which the barrier for electrons subtracts, is unchecked, as are the density, the permittivity and the bonds.", "properties": {}}, "known_limit": "Where our DFT code holds a lanthanide's 4f shell in the core, it uses pslibrary's PAW files with an added f projector. That projector was set by agreement with VASP, so a repeat in VASP isn't wholly independent.", "caveats": ["The learned potential treated Tb as Y. DFT has Tb with its 4f shell in the core, so the edges leave out any 4f levels.", "By our own rule, a cell is partly crystallised if its cations' strongest Bragg peak is over half a perfect crystal's. Glassy ones have 0.15 to 0.4 of it, and some lie between.", "The hybrid's gaps of these glasses can miss those of real films by about 2 eV either way. Silica's is 9.9 eV against a measured 8.9 (Afanas'ev and Stesmans, 2000)."], "quench_ps": 14.7, "partly_crystallised": false, "density_g_cm3": 6.663, "optical_permittivity_zz": 3.626, "gap_ev": {"r2scan": 3.485, "hse06": 4.54, "dielectric_dependent_pbe0": 5.524, "dielectric_dependent_pbe0_with_vibrations": 5.318}, "cations": {"Ga": {"anions_around": 4.318, "median_bond_angstrom": 1.87}, "Tb": {"anions_around": 6.818, "median_bond_angstrom": 2.344}}, "largest_force_left_ev_angstrom": 0.045, "structure_from_learned_potential": {"lattice_angstrom": [[11.474, 0.0, 0.0], [0.0, 11.474, 0.0], [0.0, 0.0, 11.474]], "sites_fractional": [["Tb", 0.2947, 0.8842, 0.7099], ["O", 0.8631, 0.2369, 0.1501], ["O", 0.6237, 0.6433, 0.6344], ["Tb", 0.2323, 0.3978, 0.0628], ["Ga", 0.141, 0.4048, 0.7394], ["Tb", 0.3072, 0.6456, 0.9068], ["O", 0.2823, 0.5766, 0.0771], ["Ga", 0.3165, 0.8019, 0.4495], ["Ga", 0.0738, 0.67, 0.2318], ["O", 0.3073, 0.4076, 0.4733], ["Ga", 0.8763, 0.5036, 0.8576], ["O", 0.975, 0.4143, 0.3282], ["Tb", 0.6546, 0.5337, 0.9799], ["Ga", 0.4431, 0.1622, 0.0182], ["Ga", 0.5428, 0.9835, 0.5778], ["Ga", 0.4126, 0.5194, 0.525], ["O", 0.2769, 0.8103, 0.0358], ["Tb", 0.8158, 0.9359, 0.4569], ["Ga", 0.3458, 0.3757, 0.3146], ["O", 0.5126, 0.2888, 0.6736], ["O", 0.2249, 0.4657, 0.862], ["O", 0.0851, 0.2735, 0.0663], ["O", 0.346, 0.055, 0.1192], ["Tb", 0.3731, 0.219, 0.5403], ["O", 0.7285, 0.4806, 0.7933], ["O", 0.6533, 0.6978, 0.8627], ["Ga", 0.8432, 0.6203, 0.4291], ["O", 0.3928, 0.6605, 0.4587], ["O", 0.4476, 0.2547, 0.3246], ["O", 0.2692, 0.0967, 0.4355], ["O", 0.5109, 0.1014, 0.4841], ["O", 0.5581, 0.4766, 0.465], ["O", 0.2952, 0.2134, 0.9219], ["Tb", 0.6537, 0.4312, 0.6254], ["Tb", 0.3752, 0.6796, 0.2123], ["Tb", 0.6247, 0.8785, 0.9178], ["O", 0.7967, 0.1287, 0.3886], ["O", 0.6684, 0.8873, 0.5658], ["O", 0.7539, 0.6405, 0.1019], ["O", 0.0008, 0.6649, 0.4029], ["Ga", 0.5947, 0.518, 0.3071], ["O", 0.5695, 0.1544, 0.1454], ["O", 0.9069, 0.6575, 0.8573], ["O", 0.434, 0.4933, 0.2583], ["Tb", 0.7433, 0.0888, 0.2121], ["Tb", 0.9219, 0.2523, 0.9572], ["O", 0.4287, 0.8686, 0.5594], ["O", 0.8311, 0.1281, 0.8506], ["Tb", 0.8489, 0.4611, 0.1851], ["O", 0.4785, 0.5377, 0.8988], ["Ga", 0.5253, 0.6443, 0.7664], ["O", 0.7575, 0.5186, 0.3433], ["O", 0.2064, 0.636, 0.3088], ["Ga", 0.1262, 0.0633, 0.4947], ["O", 0.4022, 0.3152, 0.0881], ["O", 0.511, 0.8109, 0.0842], ["Tb", 0.6795, 0.8012, 0.207], ["O", 0.7898, 0.8999, 0.7943], ["O", 0.8592, 0.0667, 0.6151], ["O", 0.3674, 0.0881, 0.7039], ["O", 0.0801, 0.0671, 0.1975], ["O", 0.8515, 0.9327, 0.2613], ["O", 0.6381, 0.4233, 0.1699], ["Ga", 0.8756, 0.1921, 0.5094], ["O", 0.2407, 0.285, 0.6979], ["O", 0.0412, 0.9349, 0.4187], ["O", 0.9883, 0.5869, 0.1303], ["O", 0.0688, 0.1507, 0.8586], ["O", 0.7535, 0.8858, 0.05], ["Ga", 0.0459, 0.7907, 0.5055], ["Tb", 0.0299, 0.2435, 0.2579], ["Ga", 0.2214, 0.1397, 0.7826], ["Tb", 0.4033, 0.374, 0.8199], ["O", 0.8452, 0.5653, 0.5839], ["O", 0.1974, 0.3655, 0.2606], ["Ga", 0.9303, 0.4341, 0.6207], ["Tb", 0.9012, 0.7536, 0.0278], ["O", 0.1821, 0.7558, 0.8106], ["Ga", 0.3974, 0.9181, 0.0425], ["O", 0.3572, 0.8593, 0.31], ["Ga", 0.7549, 0.0484, 0.7378], ["O", 0.9769, 0.3975, 0.7828], ["O", 0.0298, 0.1897, 0.4593], ["O", 0.4274, 0.7682, 0.8002], ["Ga", 0.5299, 0.3057, 0.1861], ["Tb", 0.5757, 0.7404, 0.4775], ["O", 0.1969, 0.7957, 0.5526], ["Ga", 0.1575, 0.8511, 0.9353], ["O", 0.0442, 0.8104, 0.1676], ["O", 0.7601, 0.7535, 0.4025], ["Tb", 0.7919, 0.7247, 0.7113], ["O", 0.5285, 0.2438, 0.9002], ["O", 0.0107, 0.9048, 0.9481], ["O", 0.8219, 0.3247, 0.5808], ["O", 0.598, 0.035, 0.7267], ["Tb", 0.1263, 0.4872, 0.4074], ["O", 0.836, 0.4256, 0.9907], ["O", 0.0859, 0.4629, 0.5968], ["O", 0.2306, 0.9854, 0.8732], ["Ga", 0.0108, 0.9389, 0.2538], ["Tb", 0.4401, 0.0445, 0.3064], ["Ga", 0.5003, 0.1488, 0.7771], ["O", 0.9259, 0.8226, 0.6013], ["O", 0.5607, 0.6763, 0.2903], ["O", 0.1374, 0.0294, 0.6548], ["Tb", 0.9829, 0.997, 0.7782], ["O", 0.6147, 0.958, 0.2993], ["O", 0.4321, 0.5196, 0.6832], ["O", 0.4814, 0.014, 0.9381], ["Tb", 0.169, 0.1003, 0.0295]]}, "structure_after_r2scan": {"lattice_angstrom": [[11.623, -0.595, -0.146], [-0.595, 11.363, -0.094], [-0.146, -0.094, 11.517]], "sites_fractional": [["Tb", 0.3085, 0.8767, 0.7202], ["O", 0.8552, 0.241, 0.1256], ["O", 0.6258, 0.6439, 0.6464], ["Tb", 0.2378, 0.3829, 0.0653], ["Ga", 0.1477, 0.3987, 0.7438], ["Tb", 0.3138, 0.6452, 0.9216], ["O", 0.2789, 0.5707, 0.0892], ["Ga", 0.3206, 0.7953, 0.4589], ["Ga", 0.0703, 0.667, 0.2662], ["O", 0.3117, 0.3957, 0.4739], ["Ga", 0.89, 0.5116, 0.8707], ["O", 0.9697, 0.4033, 0.3243], ["Tb", 0.6625, 0.5347, 0.975], ["Ga", 0.4281, 0.1524, 0.0064], ["Ga", 0.5355, 0.9969, 0.5728], ["Ga", 0.4149, 0.5192, 0.5335], ["O", 0.2486, 0.8079, 0.0136], ["Tb", 0.8012, 0.9492, 0.42], ["Ga", 0.3447, 0.3655, 0.3168], ["O", 0.5238, 0.3021, 0.6752], ["O", 0.2304, 0.4549, 0.8734], ["O", 0.0808, 0.2579, 0.059], ["O", 0.3347, 0.045, 0.1135], ["Tb", 0.3744, 0.2181, 0.5394], ["O", 0.7441, 0.499, 0.7921], ["O", 0.6573, 0.7054, 0.8728], ["Ga", 0.8468, 0.6263, 0.4445], ["O", 0.3939, 0.6568, 0.461], ["O", 0.4451, 0.2542, 0.3221], ["O", 0.2669, 0.0958, 0.4262], ["O", 0.5083, 0.1104, 0.4773], ["O", 0.5568, 0.486, 0.4725], ["O", 0.2923, 0.1984, 0.917], ["Tb", 0.671, 0.4368, 0.6174], ["Tb", 0.3724, 0.6677, 0.2341], ["Tb", 0.6155, 0.8944, 0.8845], ["O", 0.844, 0.1361, 0.3461], ["O", 0.6679, 0.9292, 0.553], ["O", 0.7449, 0.659, 0.1013], ["O", 0.0006, 0.6801, 0.4196], ["Ga", 0.5974, 0.523, 0.3132], ["O", 0.559, 0.1516, 0.15], ["O", 0.9211, 0.6691, 0.8871], ["O", 0.4367, 0.4888, 0.2612], ["Tb", 0.7308, 0.0892, 0.1739], ["Tb", 0.923, 0.2536, 0.9381], ["O", 0.4368, 0.8618, 0.5713], ["O", 0.8335, 0.1288, 0.8149], ["Tb", 0.8408, 0.4459, 0.1919], ["O", 0.481, 0.5372, 0.9066], ["Ga", 0.526, 0.6421, 0.774], ["O", 0.7586, 0.5224, 0.3515], ["O", 0.2006, 0.6177, 0.3276], ["Ga", 0.1238, 0.0812, 0.4875], ["O", 0.4029, 0.3067, 0.0823], ["O", 0.4719, 0.793, 0.0943], ["Tb", 0.6531, 0.8058, 0.1761], ["O", 0.7781, 0.9005, 0.7711], ["O", 0.8677, 0.0695, 0.5823], ["O", 0.3717, 0.0927, 0.6998], ["O", 0.0662, 0.0593, 0.1914], ["O", 0.8536, 0.8855, 0.2336], ["O", 0.6361, 0.4278, 0.1747], ["Ga", 0.8951, 0.2036, 0.4892], ["O", 0.2476, 0.2889, 0.6982], ["O", 0.0231, 0.9434, 0.4287], ["O", 0.9708, 0.5949, 0.1568], ["O", 0.069, 0.156, 0.8516], ["O", 0.7041, 0.9443, 0.0454], ["Ga", 0.0466, 0.8081, 0.527], ["Tb", 0.0139, 0.2313, 0.2425], ["Ga", 0.2159, 0.1357, 0.7717], ["Tb", 0.4013, 0.3696, 0.8239], ["O", 0.8546, 0.5617, 0.5956], ["O", 0.1971, 0.3498, 0.2597], ["Ga", 0.9372, 0.4369, 0.6314], ["Tb", 0.9151, 0.7554, 0.0683], ["O", 0.1919, 0.7283, 0.7987], ["Ga", 0.3801, 0.907, 0.0418], ["O", 0.3659, 0.8557, 0.3222], ["Ga", 0.7557, 0.04, 0.6945], ["O", 0.9798, 0.4064, 0.7918], ["O", 0.0521, 0.2181, 0.4534], ["O", 0.4429, 0.7716, 0.8086], ["Ga", 0.5244, 0.3034, 0.1851], ["Tb", 0.5845, 0.7466, 0.4929], ["O", 0.2027, 0.8147, 0.553], ["Ga", 0.1341, 0.8278, 0.9016], ["O", 0.0751, 0.8088, 0.1956], ["O", 0.7767, 0.7576, 0.4733], ["Tb", 0.806, 0.7154, 0.7285], ["O", 0.5278, 0.2444, 0.9028], ["O", 0.0121, 0.9037, 0.9526], ["O", 0.8299, 0.3222, 0.569], ["O", 0.598, 0.0447, 0.725], ["Tb", 0.1297, 0.4536, 0.4148], ["O", 0.8355, 0.4276, 0.9926], ["O", 0.0922, 0.4557, 0.6053], ["O", 0.2009, 0.9747, 0.8428], ["Ga", 0.012, 0.9288, 0.2642], ["Tb", 0.4399, 0.0458, 0.2997], ["Ga", 0.5125, 0.1626, 0.7675], ["O", 0.9681, 0.8216, 0.6575], ["O", 0.5736, 0.6827, 0.3055], ["O", 0.1272, 0.0546, 0.6432], ["Tb", 0.9779, 0.9958, 0.765], ["O", 0.6345, 0.9605, 0.3004], ["O", 0.415, 0.5249, 0.6911], ["O", 0.4617, 0.0006, 0.9328], ["Tb", 0.1497, 0.0771, 0.0186]]}, "run_times": ["r²SCAN and HSE06 on the channel in our DFT code, 2 runs (3 to 12 atoms): 24 to 45 s each on 16 vCPUs (AMD EPYC, Intel Xeon).", "melt, quench and vibrations of the glass with PET-MAD, 6 runs (110 atoms): 2,431 to 2,535 s each on 4 vCPUs (AMD EPYC).", "r²SCAN relaxation of the glass in our DFT code, 6 runs (110 atoms): 120 to 667 s each on 16 vCPUs (AMD EPYC).", "levels of the glass in our DFT code, once with HSE06 and twice with dielectric-dependent PBE0, 6 runs (110 atoms): 600 to 714 s each on 16 vCPUs (AMD EPYC, Intel Xeon).", "melt and quench of the film with PET-MAD, 16 runs (142 atoms): 2,154 to 3,027 s each on 4 vCPUs (AMD EPYC).", "relaxation of the sheet on the film with PET-MAD and D3, 16 runs (178 atoms): 396 to 761 s each on 4 vCPUs (AMD EPYC).", "r²SCAN+rVV10 relaxation of the stack in our DFT code, 15 runs (178 atoms): 100 to 294 s each on 16 vCPUs (AMD EPYC, Intel Xeon).", "r²SCAN+rVV10 relaxation of the stack in our DFT code, with no result as it stopped with an error, 2 runs: 269 to 291 s each on 16 vCPUs (AMD EPYC)."]}